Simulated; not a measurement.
{"material": "amorphous Ni₅₀B₃₄W₁₀Ta₆", "nominal_atomic_percent": {"B": 34.0, "Ni": 50.0, "Ta": 6.0, "W": 10.0}, "how_its_cells_were_made": "The learned potential PET-MAD-S 1.6 cooled 6 melts of about 100 atoms (starting temperature 3700 to 4100 K) at 100 to 110 K/ps, with its pressure corrected to DFT's, to 45% of their starting temperature, and then to 300 K in a few ps. VASP, in r²SCAN at one k-point, without spin, then relaxed each glass's atoms and volume at 0 K. So fast a quench leaves more disorder than a real glass has, and the composition may really crystallise or unmix.", "cell": "Number 2 of 5. One cell's values scatter about the glass's.", "atoms_in_the_cell": {"B": 34, "Ni": 50, "Ta": 6, "W": 10}, "structure": {"method": "A learned potential's quench, relaxed in r²SCAN by VASP.", "cubic_cell_side_angstrom": 9.947, "positions_angstrom": {"B": [[0.47, 7.98, 3.06], [8.12, 3.29, 6.53], [1.77, 7.03, 5.5], [4.95, 9.58, 3.61], [0.76, 2.9, 4.83], [3.77, 7.87, 1.0], [8.93, 0.49, 3.95], [7.64, 3.27, 8.23], [2.21, 0.06, 0.63], [6.46, 8.69, 3.2], [1.16, 1.71, 6.02], [2.5, 0.88, 9.0], [2.43, 1.2, 2.07], [8.07, 9.1, 8.05], [5.44, 6.55, 5.38], [4.66, 4.91, 2.76], [1.96, 4.43, 7.74], [4.18, 9.13, 6.72], [6.07, 1.45, 0.74], [3.92, 1.05, 3.19], [5.6, 5.7, 1.51], [5.58, 0.51, 9.32], [0.95, 7.13, 8.64], [9.34, 6.41, 1.3], [4.74, 5.23, 4.59], [8.8, 6.48, 6.42], [9.26, 1.38, 0.51], [7.08, 3.3, 2.88], [9.66, 3.03, 1.31], [9.23, 8.21, 1.63], [8.5, 6.31, 3.25], [5.41, 5.46, 8.34], [4.78, 4.93, 9.9], [2.08, 4.27, 1.66]], "Ni": [[3.35, 5.9, 5.94], [9.87, 6.84, 4.74], [9.21, 9.31, 9.81], [8.19, 9.5, 6.08], [6.04, 9.62, 7.46], [5.76, 1.59, 2.68], [4.93, 3.36, 4.1], [1.26, 4.87, 5.0], [2.46, 7.94, 7.06], [6.6, 5.16, 3.4], [3.33, 8.93, 4.93], [4.29, 1.43, 7.82], [0.77, 5.59, 2.59], [7.63, 1.09, 9.12], [8.59, 4.63, 1.98], [3.15, 3.74, 9.94], [3.99, 4.1, 7.69], [8.63, 4.99, 7.69], [7.43, 6.77, 5.02], [0.3, 3.48, 6.8], [3.02, 9.24, 2.47], [3.34, 5.83, 1.32], [1.34, 2.05, 0.54], [6.98, 2.75, 4.8], [8.52, 8.48, 3.63], [0.86, 5.98, 7.03], [2.03, 2.49, 8.04], [8.76, 2.28, 3.08], [5.27, 9.28, 1.45], [2.44, 0.42, 6.79], [1.42, 9.13, 8.8], [2.95, 4.89, 3.54], [5.53, 3.67, 1.48], [5.74, 8.53, 5.29], [2.16, 7.2, 3.63], [5.27, 6.95, 9.83], [9.13, 1.76, 5.46], [6.82, 8.71, 9.56], [7.63, 2.7, 0.99], [1.05, 3.11, 2.88], [9.35, 3.05, 9.2], [9.73, 8.15, 7.31], [6.78, 1.87, 6.98], [2.21, 1.24, 4.17], [3.95, 1.32, 0.52], [6.99, 0.39, 4.28], [4.96, 7.22, 7.29], [7.33, 7.24, 7.5], [8.99, 6.95, 9.35], [3.41, 2.86, 2.36]], "Ta": [[8.84, 4.44, 4.68], [3.01, 3.2, 5.67], [9.84, 0.91, 7.81], [1.41, 7.7, 0.92], [0.74, 9.3, 5.09], [4.68, 7.22, 3.2]], "W": [[7.74, 0.11, 1.76], [0.78, 5.02, 9.88], [6.14, 4.68, 6.36], [3.94, 9.02, 9.03], [7.21, 7.22, 1.68], [5.67, 2.95, 9.04], [4.81, 1.1, 5.4], [0.43, 0.17, 2.26], [3.02, 6.17, 8.74], [7.18, 5.11, 9.69]]}}, "density": {"method": "The volume that VASP's r²SCAN gave after the learned potential's quench.", "known_error": "Against 31 measured amorphous metals it was 3% high on average, and its root-mean-square error in a change was 9%.", "g_per_cm3": 10.5}, "resistivity": {"method": "Calculated by the Kubo–Greenwood formula, in r²SCAN without spin, by our plane-wave PAW DFT code, at 500 eV on a shifted 3×3×3 mesh. The formula's delta function is broadened to a half-width of 0.1 eV at 1/e of its height. The conductivity is averaged over the axes. The structure is VASP's relaxed one, with no thermal motion, so the temperature enters only by the Fermi function. Spin–orbit coupling, localisation beyond the cell, and a real sample's impurities, voids and surfaces are left out.", "known_error": "It narrowly missed our bar on 93 measured amorphous metals with under 40% of Mn, Fe and Co. It was about 10% low on average, and the root-mean-square error of the logarithm was 26% (32% among films), against 53% for one constant. By a split made afterwards, the 71 that are based on transition metals give 21% against 28%, with 83% of clearly different pairs in the right order, where our bar is 85%. All ten that measure over 300 µΩ cm came out at 0.4 to 0.7 of that. Only one of the 93 held nitrogen, and none was a boride or phosphide of an early transition metal.", "at_300_k_microohm_cm": 165.0, "at_other_broadenings_microohm_cm": {"0.05 eV": 170.0, "0.2 eV": 175.0, "0.4 eV": 175.0}, "notes_on_the_results": {"cautions": ["Among the checked alloys that were calculated at 100 to 200 µΩ cm, one constant did as well as this method (22%), so a small difference from another such alloy may not be real."]}}, "density_of_states": {"method": "Our sums over the same levels, in r²SCAN without spin, by our plane-wave PAW DFT code, each broadened by exp(−x²/s²) with s = 0.15 eV, and counting both spins.", "known_error": "It wasn't checked against measurements. A measured Sommerfeld coefficient is larger than the bare one, by the electrons' coupling to vibrations and spins.", "at_the_fermi_level_per_ev_and_atom": 0.53}, "run_times": ["r²SCAN ground state and Kubo–Greenwood sums in our DFT code (100 atoms): 131 s on 16 vCPUs (AMD EPYC)."]}